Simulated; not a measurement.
{"property": "capture of carriers at a defect's level", "host": "zinc-blende GaP", "formula": "GaP", "space_group": "F-43m", "defect": "P on a site of Ga", "symbol": "P_Ga", "level": "(+1/0)", "series": ["Capture at the levels of P_Ga in zinc-blende GaP", "Capture at the (+1/0) level of P_Ga in zinc-blende GaP, alone and with a neighbouring defect", "Capture at the (+1/0) level of defects on a site of Ga in zinc-blende GaP", "Capture at the (+1/0) level of P on a cation's site, in several hosts"], "method": "Every value is calculated by DFT, and not measured, in our plane-wave PAW DFT code. Each is under its method's name: the screened hybrid HSE06; DD-r²SCAN, which is r²SCAN with a share of 1/ε∞ = 0.107 of unscreened exact exchange; the middle-range hybrid HISS; or plain r²SCAN, whose gap is too narrow. The cell has 216 sites, on r²SCAN's lattice, with one mean-value k-point and smooth cutoffs centred on 300 eV (HSE06 and HISS) and 360 eV (DD-r²SCAN and r²SCAN). Each charge's start came from a search of many sites, shapes and spins in r²SCAN and HSE06. HSE06 relaxed those starts. To find two states that a downhill path joins, one charge's structure is then given the other charge and relaxed. Each method relaxed both states at those spins, and followed each along the line through the minima, with closed shells kept unpolarised. Lower electronic states were searched for at both minima's structures, and not at the other points. The points take a looser SCF tolerance than the default, which moved a test's energy by under 0.2 meV. Where the carrier leaves its orbital on the defect, the difference of the two curves is extended as a straight line. Levels have Kumagai and Oba's correction (Phys. Rev. B 89, 195205), and count from that method's own band edges. The ions beyond the cell are added, as a second vibration that a point charge displaces, to the relaxation energies, Huang–Rhys factors, light, barriers and cross-sections. Cross-sections follow Alkauskas, Yan and Van de Walle (Phys. Rev. B 90, 075202), on each method's anharmonic curves. All take HSE06's electron–phonon coupling with the bands within 26 meV of the edge, uncorrected for the cell's charge, and a point charge's Sommerfeld factor at HSE06's harmonic mean mass. That analysis is by our own code. There is no spin–orbit coupling, dispersion term, vibrational entropy or narrowing of the gap by vibrations.", "lab_check": {"result": "This kind missed most of the marks that were set before it was compared with measurements. Only its levels passed. The figures are HSE06's, mostly for Si, Ge and GaN, and no gate oxide or silicon nitride was checked.", "levels": "Passed in HSE06 and DD-r²SCAN, and missed in the other two. 55 of 57 were found, and missed by 0.13 eV on average (10% of the gap), and by up to 0.67. DD-r²SCAN's missed by 0.13, HISS's by 0.18 and r²SCAN's by 0.28. Differences within a host missed by 0.14 eV, which is 90% of their mean size, though those over 0.2 eV had the right sign in 93% of pairs. The only three in oxides (Ga₂O₃ and ZnO) were all about 0.4 eV too shallow (34 to 71% of their depth). HSE06's gaps of GaN and AlN are 8% too narrow, and the other hybrids' 5 to 16% too wide. Oxides' gaps may be further off.", "relaxation_energies": "Missed. 20 were too large by 0.17 eV on average (53% of the measured mean), as an offset and not a factor, and the other hybrids' were larger still. In GaN about 0.07 eV of that comes from how the measured ones are defined. Changes within a host were good to 28%, and those over 0.1 eV had the right sign in 96% of pairs. Ten phonon energies were 37% too low, largely as they leave out the ions beyond the cell.", "light": "Missed. All 16 energies were too low, by 0.45 eV on average (17%; DD-r²SCAN's missed by 12% and HISS's by 11%) and by up to 1.3 in ZnO, though changes over 0.2 eV within a host all had the right sign. Ten widths in GaN were within 11% on average, but their order was unreliable.", "cross_sections": "Missed badly. 30 of 44 got a value. The 16 that release under three times their relaxation energy were off by a median factor of 10, and by up to 10⁵. The other 14 were off by a median factor of about 6,000, and by up to 10¹⁰ or more, nearly all too low, as were all 7 at attractive centres.", "barriers": "Missed. The cross-sections' own had a value for only 11, which missed by 0.02 eV on average, or as much as their size. Of the 16 classical barriers on the curves, 8 were under 0.1 eV, and the rest were 0.12 to 2.3 eV. So a high barrier or a small cross-section here doesn't show that the real capture is slow."}, "known_error": "A random sample, of 69 levels of 25 defects, was repeated in HSE06 in a cell about twice as large, at one k-point. In gaps over 2 eV the levels moved by 0.3% of the gap on average, the relaxation energies by 1.5% of their mean and the barriers by 5% of theirs. In narrower gaps those were 1.3%, 7% and 27%, the last mostly in a few cases. Cross-sections typically moved under twofold, but at worst by over 10⁵ (in Ge). By the later, fuller set of those repeats, about one in nine distances between the minima, and one in seven Huang–Rhys factors, moved by 10% or more. Searching 26 crossings in all coordinates changed their barriers by about 20% of their mean, and lowered 5 by over 0.1 eV. In a small cell, VASP's HSE06 repeated 172 sums of the two relaxation energies to 0.3% of their mean in the wider gaps, and to 0.5% in the narrower. In one more it ended in another electronic state, and was 55% higher. A barrier that rests on an extended curve is rough. Searching 47 defects again, with three times the random moves, found a state that was over 0.1 eV lower at 5 of their 154 stable charges (3%), all in oxides.", "definitions": "Q is the mass-weighted distance along the straight line from the higher charge's minimum (x = 0) to the lower's (x = 1). A charge's relaxation energy is its energy at the other's structure above its own minimum. Its phonon energy is from the cell's curvature along Q about that minimum, and its Huang–Rhys factor counts the phonons in its relaxation. A barrier on the curves is the least classical energy at which the two states meet, with the carrier at its band's edge. Tunnelling or a crossing off the line can make a real activation energy far lower, and a repulsive centre's field adds to it. Marcus's is (released − λ)²/4λ, for the mean relaxation energy λ, where the two are within twofold. A capture is inverted if it releases more than the final charge's relaxation energy. Light's energies are vertical ones, between the level and that band's edge. They're given where they lie in the gap and both charges keep the carrier on the defect, and don't show that it glows. A width is at half height, for a Gaussian. It takes one vibration along the line for all those in the cell, and so is narrower than they would give wherever soft and stiff ones both take part. A cross-section is for direct capture by many phonons alone, into one final structure, and is the coefficient over √(3kT/m), with the density-of-states mass. It leaves out capture through excited or hydrogen-like states, other vibrations, Auger capture and light, so a real one can be far larger. The carrier is taken to be in its band, though many oxides trap holes by themselves. A host's atom between the sites, with an empty site beside it, has sometimes just swung aside by about 1 Å, with its bonds whole. A small v is a vacancy.", "notes_with_values_in_HSE06_unless_they_name_another_method": ["Some of these results are doubtful; see the notes after them."], "band_gap_eV": {"HSE06": 2.26, "DD-r²SCAN": 2.35, "HISS": 2.54, "r²SCAN": 1.85}, "level_above_valence_band_eV": {"HSE06": 1.23, "DD-r²SCAN": 1.29, "HISS": 1.48, "r²SCAN": 1.01}, "distance_between_the_minima_u½Å": {"HSE06": 7.05, "DD-r²SCAN": 6.88, "HISS": 6.64, "r²SCAN": 7.01}, "longest_move_of_an_atom_Å": {"HSE06": 1.14, "DD-r²SCAN": 1.11, "HISS": 1.07, "r²SCAN": 1.14}, "part_of_each_relaxation_energy_from_ions_beyond_the_cell_eV": 0.02, "states": [{"charge": 1, "net_spin_μB": 1, "structure_in_HSE06": "One P lies on a 4-fold site of Ga, with 4 P at 2.25 to 2.58 Å.", "relaxation_is_a_rough_one_from_an_extended_curve_in": "HSE06, DD-r²SCAN and r²SCAN", "relaxation_energy_eV": {"HSE06": 1.42, "DD-r²SCAN": 1.4, "HISS": 1.48, "r²SCAN": 1.3}, "phonon_energy_meV": {"HSE06": 25, "DD-r²SCAN": 25, "HISS": 27, "r²SCAN": 24}, "Huang_Rhys_factor": {"HSE06": 57.0, "DD-r²SCAN": 56.0, "HISS": 55.0, "r²SCAN": 53.0}}, {"charge": 0, "net_spin_μB": 0, "structure_in_HSE06": "One P lies between the sites, with 3 P at 2.22 Å. A 4-fold site of Ga is empty, 1.22 Å from the P.", "relaxation_energy_eV": {"HSE06": 0.37, "DD-r²SCAN": 0.33, "HISS": 0.38, "r²SCAN": 0.26}, "phonon_energy_meV": {"HSE06": 26, "DD-r²SCAN": 25, "HISS": 26, "r²SCAN": 25}, "Huang_Rhys_factor": {"HSE06": 14.0, "DD-r²SCAN": 13.0, "HISS": 14.0, "r²SCAN": 10.0}}], "electron_capture": {"reaction": "P_Ga(+1) + e⁻ → P_Ga(0)", "centre": "attractive", "energy_released_eV": {"HSE06": 1.03, "DD-r²SCAN": 1.06, "HISS": 1.06, "r²SCAN": 0.83}, "barrier_on_the_curves_eV": {"HSE06": "not found, as the level stops moving", "DD-r²SCAN": "not found, as the level stops moving", "HISS": "not found, as the level stops moving", "r²SCAN": "not found, as the level stops moving"}, "emitted_light_eV": {"HSE06": 0.66, "DD-r²SCAN": 0.74, "HISS": 0.68, "r²SCAN": 0.57}, "absorbed_light_that_frees_the_carrier_eV": {"HISS": 2.54}, "no_cross_section": "No usable electron–phonon coupling was obtained."}, "hole_capture": {"reaction": "P_Ga(0) + h⁺ → P_Ga(+1)", "centre": "neutral", "energy_released_eV": {"HSE06": 1.23, "DD-r²SCAN": 1.29, "HISS": 1.48, "r²SCAN": 1.01}, "barrier_rests_on_an_extended_curve_in": "HSE06, DD-r²SCAN and HISS", "barrier_on_the_curves_eV": {"HSE06": 0.02, "DD-r²SCAN": 0.01, "HISS": 0.0, "r²SCAN": 0.06}, "absorbed_light_that_frees_the_carrier_eV": {"HSE06": 1.59, "DD-r²SCAN": 1.62, "HISS": 1.86, "r²SCAN": 1.27}, "no_cross_section": "No usable electron–phonon coupling was obtained."}, "agreement_between_methods": {"the_level_lies": {"in the gap's upper half": "HSE06, DD-r²SCAN, HISS and r²SCAN"}, "the_electron's_capture_is": {"inverted": "HSE06, DD-r²SCAN, HISS and r²SCAN"}, "the_hole's_capture_is": {"not inverted": "HSE06, DD-r²SCAN and r²SCAN", "inverted": "HISS"}, "range_of_λ_among_the_hybrids_as_percent_of_its_mean": 7}, "atoms_in_HSE06": {"orbital_that_takes_the_carrier": "By Löwdin's projections at x = 0.5 and one k-point, which can make like atoms differ, it has 35% on P1 (mostly p) and 26% on P5 (mostly p), and 4% on the half of the atoms that is furthest from the defect.", "bonds_and_near_distances_that_change_most_Å_from_+1_to_0": ["P1–P5 2.58 → 3.41", "P4–P1 2.248 → 2.218", "P3–P1 2.248 → 2.218", "P2–P1 2.247 → 2.218", "Ga1–P5 2.349 → 2.320", "Ga2–P7 2.356 → 2.382", "Ga3–P6 2.356 → 2.382"], "columns": "atom | place at x = 0, in Å from the defect's middle | move to x = 1, in Å | moments at x = 0 and 1, in μB | Bader charges likewise", "nearest_atoms": ["P1 | 0.00 0.00 0.00 | -0.66 0.66 0.65 | 0.18 0.00 | 0.05 -0.04", "P2 | -1.31 -1.29 1.29 | -0.01 -0.06 0.01 | 0.06 0.00 | -0.66 -0.66", "P3 | 1.29 1.31 1.29 | 0.06 0.01 0.01 | 0.06 0.00 | -0.66 -0.66", "P4 | -1.30 1.30 -1.30 | -0.02 0.02 -0.06 | 0.05 0.00 | -0.66 -0.66", "P5 | 1.48 -1.48 -1.51 | -0.17 0.17 0.18 | 0.34 0.00 | -0.76 -0.90", "Ga1 | 2.79 -2.79 -0.07 | -0.07 0.07 -0.09 | 0.02 0.00 | 0.97 0.95", "Ga2 | 2.80 -0.06 -2.82 | -0.07 -0.09 0.08 | 0.03 0.00 | 0.97 0.95", "Ga3 | 0.06 -2.80 -2.82 | 0.09 0.07 0.08 | 0.03 0.00 | 0.97 0.95", "P6 | -1.31 -1.41 -4.15 | 0.02 -0.02 0.01 | 0.00 0.00 | -0.96 -0.96", "P7 | 1.41 1.31 -4.15 | 0.02 -0.02 0.01 | 0.00 0.00 | -0.96 -0.96"]}, "curves_in_HSE06": {"columns": "x | Q in u½Å | the cell's energy in eV above its own minimum, of P_Ga(+1) | of P_Ga(0). Brackets mark a point that the curve leaves out, as one charge's electrons are changing their state there or before it, and a dash one that wasn't obtained.", "points": ["-0.79 | -5.58 | 2.699 | (2.450)", "-0.59 | -4.18 | 1.420 | 1.410", "-0.38 | -2.71 | 0.594 | 0.768", "-0.20 | -1.38 | 0.156 | 0.438", "0.00 | 0.00 | 0.000 | 0.345", "0.10 | 0.71 | 0.038 | 0.381", "0.20 | 1.41 | 0.140 | 0.426", "0.30 | 2.12 | 0.283 | 0.445", "0.40 | 2.82 | 0.441 | 0.435", "0.50 | 3.53 | 0.597 | 0.397", "0.60 | 4.23 | 0.742 | 0.327", "0.70 | 4.94 | 0.880 | 0.230", "0.80 | 5.64 | 1.024 | 0.124", "0.90 | 6.35 | 1.188 | 0.036", "1.00 | 7.05 | (1.341) | 0.000", "1.20 | 8.48 | (1.568) | 0.201", "1.34 | 9.48 | (1.986) | 0.613", "1.51 | 10.67 | (2.758) | 1.382", "1.71 | 12.03 | (3.912) | 2.542"]}, "host_crystal": {"primitive_cell_Å": ["2.7260 -2.7260 0.0000", "-2.7260 0.0000 -2.7260", "2.7260 2.7260 0.0000"], "supercell_matrix": [[-3, -6, -3], [-3, 0, 3], [-3, 0, -3]], "nearest_image_Å": 16.4, "means_over_directions_in_r²SCAN": {"optical_permittivity": 9.38, "static_permittivity": 11.4, "mean_longitudinal_optical_phonon_meV": 49}, "masses_of_one_band_and_valley_in_HSE06": {"electron": {"density_of_states": 0.38, "harmonic_mean": 0.3}, "hole": {"density_of_states": 0.66, "harmonic_mean": 0.23}}}, "notes_on_the_results": {"notes_with_values_in_HSE06_unless_they_name_another_method": ["In HSE06, DD-r²SCAN, HISS and r²SCAN the level stops moving along the line before it reaches the conduction band. An excited state, which an extended curve may follow, or other motions could still take it there, so this doesn't show that electrons are captured slowly.", "In HSE06, DD-r²SCAN and r²SCAN a curve has a hump between the minima, so the straight line is a poor path, and its barriers, phonon energies and cross-sections may be far off.", "In HISS the carrier changes its orbital on the defect between the minima. The curves keep to one orbital, so barriers beyond that change are less sure.", "In HISS an atom moves by over 0.6 Å, so one straight vibration describes the change only roughly.", "In this host bonds that should be equal can come out slightly unequal. "]}, "run_times": ["HSE06 relaxation and search for lower electronic states in our DFT code, 3 runs (216 atoms): 26 to 51 s each on one H100.", "HSE06 in our DFT code: both charges' relaxations, the points of both curves, and the searches for lower electronic states (216 atoms): 324 s on one H100.", "HSE06 relaxation of the perfect supercell, and band edges in the primitive cell, in our DFT code (216 atoms): 12 s on one H100.", "DD-r²SCAN in our DFT code: both charges' relaxations, the points of both curves, and the searches for lower electronic states (216 atoms): 432 s on one H100.", "DD-r²SCAN relaxation of the perfect supercell, and band edges in the primitive cell, in our DFT code (216 atoms): 23 s on one H200.", "HISS in our DFT code: both charges' relaxations, the points of both curves, and the searches for lower electronic states (216 atoms): 333 s on one H100.", "HISS relaxation of the perfect supercell, and band edges in the primitive cell, in our DFT code (216 atoms): 26 s on one H100.", "r²SCAN in our DFT code: both charges' relaxations, the points of both curves, and the searches for lower electronic states (216 atoms): 2,597 s on 32 vCPUs (AMD EPYC 9755).", "r²SCAN relaxation of the perfect supercell, and band edges in the primitive cell, in our DFT code (216 atoms): 112 s on 32 vCPUs (Intel Xeon)."]}